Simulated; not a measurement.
{"title": "Ga in place of Si, by its depth in H-covered 4H-SiC(000-1)", "sort": "surface segregation", "process": "epitaxy on 4H-SiC from the vapour, or its doping, pretreatment or contamination", "equation": "Ga (deep) + Si (shallow) → Ga (shallow) + Si (deep)", "surface": "H-covered 4H-SiC(000-1): the face that ends in C. Each dangling bond bears H.", "series": [{"series": "surface segregation, as the dopant changes (its sublattice: Si sites; crystal: 4H-SiC; face: (000-1); cover: H)", "what_changes": "the dopant", "here": "Ga"}, {"series": "surface segregation, as the face changes (dopant: Ga; its sublattice: Si sites; crystal: 4H-SiC; cover: H)", "what_changes": "the face", "here": "(000-1)"}], "method": {"slab": "The slab has 10 atomic layers, and was built at the bulk's r²SCAN+rVV10 lattice constants. Its lowest two layers are held, as is the underside's ending of H. The top's reconstruction and cover were chosen, and weren't tested against others. The dopant was relaxed from the lattice's sites. No other form, such as an interstitial, was searched for. For this record DFT relaxed all but the 36 held atoms of the slab's 144 (GaSi₅₉C₆₀H₂₄), in a periodic cell of 10.65 by 10.65 Å at 120° (0.98 nm²) that is 25 Å high. Any DFT that went into making the slab beforehand, as for its lattice constants, was done in our DFT code, another plane-wave PAW code.", "dft": "Plane-wave PAW DFT in VASP 6.6.1, with a cutoff of 500 eV, a 2×2 mesh of k-points shifted from Γ by 0.5 and 0.5 of a step, Gaussian smearing of 0.02 eV and a dipole correction. The PAW datasets are VASP's C_GW_new, Ga_d, H_GW and Si, whose projectors are applied in real space on slabs. Structures were converged on r²SCAN+rVV10's own forces, to 0.03 eV/Å unless a doubt says otherwise, by our optimiser, in which a learned potential only chooses the next point. Each energy is then a single point from a fresh start, with its total moment held at a whole number. Where a closed shell on a slab had orbitals that polarise easily, or a narrow gap, a start with opposed moments was tried too, and a triplet if that won, if the gap was narrow or, in r²SCAN+rVV10, if one atom had filled and empty levels close together. A molecule with a small gap was tried at other total moments. Other methods began from r²SCAN+rVV10's moments, and on a slab kept an open shell's total. The lowest state is given, and that search can miss a lower one. The values in HSE06-D3(BJ), rev-vdW-DF2 and RPBE are such single points on r²SCAN+rVV10's structures, and not those methods' own minima or saddles. RPBE has no dispersion term, so can put a state that dispersion binds, as it does a large adsorbed molecule, far too high. Short launches in RPBE start each run, seed its spins, and print the charges of r²SCAN+rVV10's orbitals, which they then hold still. Their energies and forces, of which VASP can warn, aren't used.", "search": "Each slab was relaxed by DFT from the built lattice, with no search for rebuilt forms, so a lower form may exist."}, "known_errors": ["This sort of step missed our check against measurements. Against 6 measured segregation enthalpies on Si(001) and Ge(001), r²SCAN+rVV10 was off by 0.29 eV on average (53% of their mean size), and too low in 4. On the same structures the error was 0.30 eV (53%) in HSE06-D3(BJ), 0.26 eV (47%) in rev-vdW-DF2, 0.28 eV (51%) in RPBE. Of 9 differences over 0.3 eV between those cases, r²SCAN+rVV10 had the right sign in 8, and was off by 0.39 eV (72%) on average. The references are all one laboratory's, from growth that may not have reached equilibrium, and no compound was checked. These checks, and any counts of repeated searches, are from calculations in our DFT code, another code. On our DFT code's structures for 81 cases, VASP's barriers and energies differed from that code's by a mean 0.016 eV in r²SCAN+rVV10 (1.4% of their mean size), by 0.009 eV or less in HSE06-D3(BJ) and RPBE (under 1%), and by 0.031 eV in rev-vdW-DF2 (3%). In the 38 quickest of 64 cases that were repeated whole, r²SCAN+rVV10's values differed by a median 0.013 eV (1%). But three of those searches ended with another path or site, and had values up to fourfold, or 1.5 eV, apart.", "In our DFT code, a finer k-mesh moved barriers and reaction energies by under 0.01 eV on average (under 1%), and by 0.17 eV at most.", "Segregation energies can depend more on the k-mesh than that average, where the dopant gives a carrier. A dopant can also give its carrier to the surface's own states, and its energy then needn't have levelled off by the deep reference's layer. Those tests were in our DFT code.", "Energies are electronic ones, extrapolated to no smearing, with no zero-point, thermal or entropy terms and no spin–orbit coupling. They hold for this slab and coverage, and the slab's size wasn't varied for this case."], "doubts": ["Some of these results are doubtful; see the notes after them."], "values": [{"quantity": "segregation energy to the second atomic layer", "definition": "The neutral slab's energy with the Ga atom there, less that with it in the sixth atomic layer, so it's negative where the shallower site is favoured. There is one Ga atom to 98 Å² of the face, so neither state is the dilute bulk's. The polytype's hexagonal and cubic sites alternate with depth, so a value may include their difference.", "eV": {"r²SCAN+rVV10": 0.13, "HSE06-D3(BJ)": 0.09, "rev-vdW-DF2": 0.11, "RPBE": 0.12}, "agreement": "The slab's 3 methods with dispersion agree on the sign, and span 0.04 eV, or 31% of r²SCAN+rVV10's value. RPBE, without dispersion, has the same sign as r²SCAN+rVV10."}, {"quantity": "segregation energy to the fourth atomic layer", "definition": "As for the value before, at this site.", "eV": {"r²SCAN+rVV10": 0.02, "HSE06-D3(BJ)": 0.02, "rev-vdW-DF2": 0.02, "RPBE": 0.01}, "agreement": "The slab's 3 methods with dispersion agree on the sign, and span 0.00 eV."}], "notes": ["HSE06-D3(BJ)'s values, and any that build on them, are less sure for the state “Ga in the second atomic layer”, the state “Ga in the fourth atomic layer” and the state “Ga in the sixth atomic layer”, where r²SCAN+rVV10's gap is under 0.3 eV, since exact exchange on so few k-points can open a false gap.", "HSE06-D3(BJ)'s exact exchange is on VASP's coarser grid (PRECFOCK = Fast). "], "states": {"about": "All of these are r²SCAN+rVV10's, unless a key names another method. An atom's number is its place in the cell, and a bonded neighbour is any atom within about 1.3 times the sum of the covalent radii, which at a saddle can be a mere contact. An atom's moment is that within its Voronoi cell. A slab's gap and edges are those of the whole thin slab at its k-points, surface states and underside included, so they aren't the material's own. Those points omit Γ, so they can overstate even the slab's gap, and serve only to compare states. The dipole is the whole cell's, and is positive where its positive end is on top. Bader's charges are from VASP's smooth valence density, in basins that critic2 found, and in tests lay up to 0.23 e from those of our DFT code (about 6% of Si's, and 10% of H's). ", "each": [{"state": "Ga in the second atomic layer", "formula": "GaSi₅₉C₆₀H₂₄", "forms_relaxed_by_dft": 1, "bonded_neighbours_Å": {"Ga16": "C1 1.99, C4 1.99, C6 1.99, C28 2.02"}, "bader_charges_e": {"Ga16": 1.26}, "moments_muB": {"cell": 1.0}, "gap_eV": {"r²SCAN+rVV10": 0.01, "HSE06-D3(BJ)": 0.12}, "band_edges_from_the_vacuum_eV": {"HSE06-D3(BJ)": {"highest_filled": -4.65, "lowest_empty": -4.54}}, "dipole_e_Å": 0.99, "positions_Å": "C1 3.49 -0.10 18.24; C4 6.33 1.54 18.24; C6 3.49 3.18 18.24; Ga16 4.44 1.54 17.63; C28 4.44 1.54 15.61"}, {"state": "Ga in the fourth atomic layer", "formula": "GaSi₅₉C₆₀H₂₄", "forms_relaxed_by_dft": 1, "bonded_neighbours_Å": {"Ga42": "C54 1.98, C32 2.00, C28 2.00, C29 2.01"}, "bader_charges_e": {"Ga42": 1.27}, "moments_muB": {"cell": 1.0}, "gap_eV": {"r²SCAN+rVV10": 0.01, "HSE06-D3(BJ)": 0.12}, "band_edges_from_the_vacuum_eV": {"HSE06-D3(BJ)": {"highest_filled": -4.5, "lowest_empty": -4.38}}, "dipole_e_Å": 1.08, "positions_Å": "C28 4.49 1.44 15.73; C29 1.67 3.07 15.73; C32 4.49 4.70 15.73; Ga42 3.55 3.07 15.03; C54 3.55 3.08 13.05"}, {"state": "Ga in the sixth atomic layer", "formula": "GaSi₅₉C₆₀H₂₄", "forms_relaxed_by_dft": 1, "bonded_neighbours_Å": {"Ga63": "C75 1.98, C54 2.00, C49 2.00, C51 2.00"}, "bader_charges_e": {"Ga63": 1.25}, "moments_muB": {"cell": 1.0}, "gap_eV": {"r²SCAN+rVV10": 0.01, "HSE06-D3(BJ)": 0.12}, "band_edges_from_the_vacuum_eV": {"HSE06-D3(BJ)": {"highest_filled": -4.4, "lowest_empty": -4.28}}, "dipole_e_Å": 1.13, "positions_Å": "C49 3.60 -0.09 13.21; C51 0.78 1.54 13.21; C54 3.60 3.17 13.21; Ga63 2.66 1.54 12.52; C75 2.66 1.54 10.54"}]}, "notes_on_the_results": {"doubts": ["In the state “Ga in the second atomic layer”, the state “Ga in the fourth atomic layer” and the state “Ga in the sixth atomic layer” the slab has no gap over its k-points, as where a carrier spreads through it, so its total moment is only the one that was imposed. "]}, "run_times": ["r²SCAN+rVV10 relaxation in VASP, with the learned potential PET-MAD choosing the steps, 3 runs (144 atoms): 952 to 1,404 s each on 32 vCPUs (AMD EPYC, Intel Xeon).", "r²SCAN+rVV10 single point in VASP, after a rough start in RPBE, 3 runs (144 atoms): 690 to 1,720 s each on 32 vCPUs (AMD EPYC).", "rev-vdW-DF2 single point in VASP, after a rough start in RPBE, 3 runs (144 atoms): 794 to 900 s each on 32 vCPUs (AMD EPYC).", "RPBE single point in VASP, after a rough start in RPBE, 3 runs (144 atoms): 322 to 405 s each on 32 vCPUs (AMD EPYC, Intel Xeon).", "HSE06-D3(BJ) single point in VASP, after a rough start in RPBE, 3 runs (144 atoms): 4,133 to 8,275 s each on 32 vCPUs (AMD EPYC)."]}